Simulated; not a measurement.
{"step": "Al(CH3)3Cl* + Cu* → Al(CH3)2Cl* + Cu(CH3)*", "face": "θ-CuAl₂(101)", "about": "Part of a network of reactions for the thermal atomic layer deposition of CuAl2 on itself. The slab was cut from the crystal at rev-vdW-DF2's lattice (a = 6.044, c = 4.870 Å), and is 6.3 Å thick, with its lowest 42% of atoms held and Al and Cu outermost. In rev-vdW-DF2 its surface energy is 20% above that of the lowest face that was tried, (001), at chemical potentials midway between those of the film's equilibria with its two neighbouring solids. In rev-vdW-DF2's tests of this slab with Cl, CO and an adatom, a finer k-mesh than the energies' moved an energy of adsorption by up to 0.03 eV (2.5%), a wider cell (where the site was the same) by 0.01 eV (1.1%), and more held layers by 0.11 eV (10.4%), where the percentages are of those energies' mean size. By rev-vdW-DF2's static energies this ending would take up more Al even at the film's Al-poor limit, so a lone fragment here binds to a face that would probably be partly covered. The film is taken to be this form of the crystal, though it may grow in another, or be amorphous.", "method": "Plane-wave PAW DFT in our DFT code. rev-vdW-DF2 made the structures and vibrations, from starts that learned potentials proposed, and r²SCAN+rVV10, optB88-vdW and RPBE are single points on those structures. optB88-vdW is close kin to rev-vdW-DF2, so their agreement shows little, and RPBE has no dispersion, so it binds large fragments too weakly. A star marks what is adsorbed. Each fragment is alone in its cell on a clean face, where a film that grows is crowded and rough. Energies are electronic, with no zero-point energy unless they say so. The slab is Al48Cu24, with its lowest 30 atoms held, in a cell of 1.41 nm² by 25 Å, with a dipole correction. Its k-mesh is 2×2 shifted for structures and 3×3 shifted for energies, which are extrapolated from a Gaussian smearing of 0.2 eV. Each energy had a search for lower electronic states. rev-vdW-DF2's also tested for a magnet, and the other methods have spin only where it found one. Wavenumbers are with the slab held still, so by the reduced mass the stretch of a bond to one of its atoms is too low, by up to about half where that atom is much the lighter. Reactants and products are each at their lowest found, and apart, from runs that aren't among those timed here. For a metal complex that any cycle doses, a whole silane, H2, O2, O3 and N2O, that is only among the forms in which it lands from the gas. Atoms count as bonded within 1.22 times the sum of their covalent radii plus 0.1 Å, and hollows of different stacking aren't told apart.", "search": "The learned potential PET-MAD began 18 scans and 40 guesses with the bonds half made, and refined the lowest, which it also tried at 24 other places. Another learned potential climbed from 32 copies of the lowest tops. DFT tried 3 of the lowest paths, and a lower one may exist. Moves between sites and conformers are taken to be faster than the step. One calculator jumped between all these structures, which is the likely cause of any warning on its trajectory's energy.", "known_errors": ["Against 15 barriers of small molecules on Ru, Rh, Ir and NiAl, derived from measurements (three are those of functionals that match molecular beams, one of them RPBE), the mean absolute error was 0.41 eV (46% of the mean size) in rev-vdW-DF2, 0.50 (55%) in r²SCAN+rVV10, 0.35 (39%) in optB88-vdW and 0.16 (18%) in RPBE. On average rev-vdW-DF2 put the 7 from the gas 0.56 eV (77%) too low, the 5 splittings on the surface 0.29 eV (31%) too low and the 3 recombinations 0.28 eV (22%) too high. In rev-vdW-DF2, 29 differences between them of over 0.2 eV (0.87 on average) were 58% off, and 86% had the right sign. So rev-vdW-DF2 missed our pass mark (0.2 eV and 25%, with differences under 50% off and 85% right in sign). RPBE met it. Trends between faces are barely tested. No measured case had a halogen, a precursor or a large ligand, or was on Mo or a silicide.", "In all 26 whole reactions that were checked against tabulated enthalpies (of metal halides, carbonyls and RuO₄), all four methods put the way from the gaseous precursor to the film too far uphill, by a mean 1.6 to 1.9 eV a molecule (47% to 57% of the mean size). Their spread doesn't show this error, and how it's shared among the steps is unknown.", "A random 162 steps were searched again on PET-MAD alone, about three times as hard and from another seed. In rev-vdW-DF2 its top was over 0.1 eV lower (about 14% of a typical barrier) in 24, and that much higher in 11. Only 10 of the lower ones were converged saddles that lead to the products, and those were at most 0.5 eV lower.", "As a test of the program alone, VASP made r²SCAN+rVV10 single points on the same structures for 1099 steps of smaller fragments without spin. Its barriers differed from our DFT code's by a mean 0.004 eV (0.6% of their mean size), and by at most 0.03."], "outcome": "The top is a saddle that was converged on DFT's forces, with a negative curvature along its mode. DFT relaxations from its two sides gave the structures before and after it. Those could stop at 0.05 eV/Å, so either may be a shelf and no true minimum.", "top_above_the_reactants_eV": {"rev-vdW-DF2": 0.41, "r²SCAN+rVV10": 0.4, "optB88-vdW": 0.42, "RPBE": 0.35, "range": "0.07 eV, 18% of their mean size (0.02 eV without RPBE)"}, "reaction_energy_eV": {"rev-vdW-DF2": -0.47, "r²SCAN+rVV10": -0.72, "optB88-vdW": -0.39, "RPBE": -0.29, "range": "0.43 eV, 92% of their mean size (0.33 eV without RPBE)", "signs": "agree"}, "rates": {"about": "By transition-state theory, at kT/h over the highest in free energy of the top and the two sides, with no tunnelling, diffusion or count of equivalent paths. Where two fragments meet, a constant is per site, and is to be multiplied by both coverages. The adsorbate's atoms vibrate harmonically on a rigid slab, with imaginary modes and those under 50 cm⁻¹ raised to that, which understates the entropy of what is loosely bound.", "°C": [200, 300, 400], "forward": {"rev-vdW-DF2_zero_point_change_to_the_top_eV": 0.0, "rev-vdW-DF2_prefactor_over_the_top_at_300_°C_per_s": "3.1e+12", "log10_rate_constant_per_s": {"rev-vdW-DF2": [8.2, 8.9, 9.5], "r²SCAN+rVV10": [8.3, 9.0, 9.5], "optB88-vdW": [8.1, 8.9, 9.4], "RPBE": [8.8, 9.5, 9.9], "range": [0.7, 0.6, 0.5], "range_without_RPBE": [0.2, 0.1, 0.1]}}, "backward": {"rev-vdW-DF2_zero_point_change_to_the_top_eV": 0.01, "rev-vdW-DF2_prefactor_over_the_top_at_300_°C_per_s": "1.0e+13", "log10_rate_constant_per_s": {"rev-vdW-DF2": [3.5, 5.2, 6.4], "r²SCAN+rVV10": [1.0, 3.1, 4.6], "optB88-vdW": [4.3, 5.8, 6.9], "RPBE": [6.1, 7.3, 8.2], "range": [5.1, 4.2, 3.6], "range_without_RPBE": [3.3, 2.7, 2.3]}}}, "in_rev-vdW-DF2": {"apart": {"Al(CH3)3Cl*": "Cl to 1 Al", "Cu*": "Cu to 5 Al and 1 Cu", "Al(CH3)2Cl*": "Al to 1 Al and 1 Cu; Cl to 1 Al", "Cu(CH3)*": "Cu to 5 Al and 1 Cu; C to 1 Al"}, "along_the_path": {"before": {"eV_against_the_top_on_the_structures_mesh": -0.5, "parting_Al1–C6_Å": 2.29, "forming_C6–Cu15_Å": 4.24, "bonded": "C to 1 Al; Cl to 1 Al; Cu to 5 Al and 2 Cu"}, "top": {"eV_against_the_top_on_the_structures_mesh": 0.0, "parting_Al1–C6_Å": 2.82, "forming_C6–Cu15_Å": 2.63, "bonded": "C to 1 Al; Cu to 5 Al and 1 Cu"}, "after": {"eV_against_the_top_on_the_structures_mesh": -0.01, "parting_Al1–C6_Å": 2.9, "forming_C6–Cu15_Å": 2.3, "bonded": "C to 1 Al; Cu to 5 Al and 1 Cu"}}, "at_the_top": {"bonds_to_the_slab_Å": {"C6–Al(s)": [2.05], "Cu15–Al(s)": [2.37, 2.55, 2.56, 2.61, 2.67], "Cu15–Cu(s)": [2.52]}, "own_bonds_Å": {"Al1–C2": 1.95, "Al1–C10": 1.95, "Al1–Cl14": 2.16}, "bader_charge_e": -1.63, "bader_charges_e": {"Al1": 2.26, "C2": -0.73, "C6": -0.7, "C10": -0.73, "Cl14": -0.85, "Cu15": -0.88}, "work_function_eV": {"clean": 4.6, "with_it": 4.33}, "d_band_centre_of_the_bonded_atoms_when_clean_eV": -3.3, "largest_move_of_a_slab_atom_Å": 0.23, "wavenumbers_cm-1": "45i 17i 19 30 53 66 84 98 100 106 122 133 153 158 159 173 224 396 420 543 577 585 617 673 683 714 724 1099 1187 1191 1355 1387 1395 1397 1404 1407 2846 2908 2925 2933 2991 2993 2999 3006 3017", "structure_Å": "Al1 0.00 0.00 4.00; C2 -0.47 1.37 5.31; H3 0.39 1.99 5.58; H4 -0.82 0.89 6.24; H5 -1.28 2.02 4.96; C6 0.66 1.77 1.90; H7 1.49 2.43 2.23; H8 1.02 0.73 2.04; H9 -0.22 2.03 2.51; C10 1.62 -1.10 3.99; H11 2.52 -0.51 4.22; H12 1.54 -1.89 4.75; H13 1.77 -1.60 3.02; Cl14 -1.64 -0.74 2.79; Cu15 1.98 3.33 0.25; Al(s) -0.10 1.86 0.00; Al(s) 2.39 3.77 -2.04; Al(s) 0.31 5.15 -0.57; Al(s) 3.43 1.30 -0.72; Cu(s) 4.44 3.60 -0.25; Al(s) 3.02 5.65 0.06"}}, "notes_on_the_results": {"doubts": ["The minimum just before the top, with the reactants side by side, lies 0.11 eV below them apart, so the barrier from there is that much higher."]}, "run_times": ["a search for a fragment's poses with the learned potential PET-MAD (86 atoms): 982 s on 16 vCPUs (AMD EPYC).", "a search for a step's saddles with the learned potential PET-MAD (87 atoms): 2,269 s on 16 vCPUs (Intel Xeon).", "rev-vdW-DF2 search for a saddle and its ends in our DFT code, with the learned potential PET-MAD choosing the steps, 2 runs (87 atoms): 653 to 796 s each on 16 vCPUs (AMD EPYC).", "rev-vdW-DF2 relaxation of a slab in our DFT code (72 atoms): 53 s on 16 vCPUs (Intel Xeon).", "rev-vdW-DF2 single point on a slab in our DFT code, with a search for lower electronic states, 3 runs (72 to 87 atoms): 18 to 295 s each on 16 vCPUs (AMD EPYC, Intel Xeon).", "r²SCAN+rVV10 single point on a slab in our DFT code, with a search for lower electronic states, 2 runs (72 to 87 atoms): 223 to 322 s each on 16 vCPUs (Intel Xeon).", "optB88-vdW single point on a slab in our DFT code, with a search for lower electronic states, 2 runs (72 to 87 atoms): 32 to 87 s each on 16 vCPUs (Intel Xeon).", "RPBE single point on a slab in our DFT code, with a search for lower electronic states, 2 runs (72 to 87 atoms): 27 to 39 s each on 16 vCPUs (AMD EPYC).", "searches for saddles and their ends with a learned potential, and not DFT (87 atoms): 41 s on one shared H100.", "rev-vdW-DF2 force constants of an adsorbate by finite differences in our DFT code, 3 runs (87 atoms): 452 to 952 s each on 16 vCPUs (AMD EPYC, Intel Xeon)."]}